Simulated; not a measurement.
{"formula": "CsAg(NO3)2", "space_group": "C2/m", "property": "large polarons", "method": {"name": "r²SCAN, by Fröhlich's model and Feynman's solution of it, from the band masses, the Born charges and the vibrations at Γ", "program": "dft", "known_error": "In our tests on six simple semiconductors and halides, the electrons' coupling lay within 20% of the value that follows from measurements in five (listed by Devreese, arXiv:cond-mat/0004497) and was half of it in CuCl (whose measured phonon we took from memory), and holes, edges of d or f bands and compounds of Pb, Bi or Po weren't tested."}, "notes": ["Masses are in electron masses, at the polar phonons' energy from each band edge, and α is the Fröhlich coupling. The model leaves out short-range forces, which can trap a carrier whatever its α.", "Here k is in the reciprocal vectors of the cell that is given.", "The remaining notes are on the crystal's structure and ground state.", "r²SCAN puts Cu's and Ag's filled d levels too high, so such a compound's gap is typically 0.8 to 1.5 eV too narrow, and can close."], "values": {"electron_frohlich_coupling": 15.2, "electron_polaron_binding_meV": null, "electron_polaron_mass_m_e": null, "hole_frohlich_coupling": null, "hole_polaron_binding_meV": null, "hole_polaron_mass_m_e": null, "mean_longitudinal_polar_phonon_meV": 20}, "structure": {"cell": {"a": 20.633, "b": 5.572, "c": 5.496, "beta": 96.13}, "sites": [["Cs", "4i", 0.0905, 0, 0.286], ["Ag", "4i", 0.3213, 0, 0.1796], ["N", "4i", 0.2597, 0, 0.6617], ["N", "4i", 0.4611, 0, 0.2344], ["O", "4i", 0.2186, 0, 0.8127], ["O", "4i", 0.2408, 0, 0.436], ["O", "4i", 0.3196, 0, 0.7322], ["O", "4i", 0.4786, 0, 0.7414], ["O", "8j", 0.0702, 0.3051, 0.7781]], "relaxed_in": "r²SCAN", "starting_structure": "a calculated one from the Materials Project"}, "ground_state": {"method": "r²SCAN", "program": "dft", "energy_above_hull_meV_per_atom": 0, "magnetic_order": "none"}, "notes_on_the_results": {"notes": ["ε∞ is 2.59 and ε₀ is 6.82, and 1/ε∞ − 1/ε₀, as a mean over directions, is 0.238. The longitudinal polar modes that screen most lie between 8 and 171 meV. One mean stands for them only roughly.", "Electrons, at a point near k = (0, 0.43, 0): the conductivity mass is 3.5, and α uses ⟨√m⟩² = 5.0, over 2 bands. Summed over the polar modes, α is 15.24, and with a mean phonon of 20 meV the length √(ħ/2mω) is 6.2 Å. The polaron is bound by 555 meV, and its mass is 5500. With the band's anisotropy, the coupling adds to the polaron's mass, to first order, as α = 20.82 would in a round band. The bands' mixing, which is left out, would make the polaron heavier. By direction and band, the masses run from about 1.3 to 50 or more, so one mass stands for them only roughly. The polaron's binding and mass count as no value, since so strongly coupled a carrier may well trap itself and hop, which a large polaron's model doesn't describe.", "Holes, at the zone-boundary point k = (0.5, 0.5, 0): by our interpolation, one of their bands is flat, or curves the other way, in some direction, so no mass is given, and the model isn't applied.", "Each band within 0.12 eV of an edge is calculated out to 0.4 Å⁻¹ from it, and interpolated smoothly between the calculated directions. The conductivity mass is from the carriers' mean squared speed in those bands, by Boltzmann's weights. Their kT is set to two fifths of the phonons' energy, so that a parabolic band's current would be carried at that energy.", "For the coupling and the range of masses, a band is taken as a parabola in each direction, which understates α and the polaron's mass where it flattens further out. Where it doesn't reach the phonons' energy, the parabola is fitted where it comes nearest to that, and is rough. In the coupling, a split-off band counts by its Boltzmann factor at 300 K, or is left out if it's over 0.04 eV away and flat in some direction. A polaron's mass is the conductivity mass times the factor that Feynman's whole solution gives for the ellipsoid that best fits its band."]}, "run_times": {"this_property": ["r²SCAN DFPT Γ-point phonons, permittivity and Born charges with their ground state (20 atoms, 36 k-points, further k-points of its own for the field's response): 38 s on 16 vCPUs (AMD EPYC).", "r²SCAN single point with band energies, 5 runs (20 atoms, 36 k-points): from 7 s (bands at 31 k-points) to 19 s (bands at 197 k-points) on 16 vCPUs (AMD EPYC), summing to 58 s.", "r²SCAN single point with band energies (20 atoms, 36 k-points, bands at 1 k-point): 11 s on 4 vCPUs (AMD EPYC).", "Together these used 26 vCPU-minutes."]}}